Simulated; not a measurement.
{"formula": "PdCuGe", "space_group": "C2/m", "property": "electric field gradients and quadrupole couplings", "method": {"name": "r²SCAN", "program": "our DFT code", "known_error": "In our tests on 74 crystals, 83 quadrupole couplings of various elements lay typically 10% from the measured ones, and within 25% four times in five, though small ones can be far off."}, "notes": ["The gradients are for atoms at rest. Vzz is the tensor's principal value of largest size. A coupling is the size of eQVzz/h, for the isotope's tabulated quadrupole moment Q (Stone, IAEA, INDC(NDS)-0833, 2021).", "The gradient at Pd is what is left of large parts that cancel. In our repeats of gradients over 0.3 × 10²¹ V/m² that passed our other checks, our DFT code's and VASP's sizes differed by over a quarter at 3 of 36 sites of Pd and 12 of 55 of Pt."], "caution": "Some of these results are doubtful; see the notes after them.", "values": {"sites": {"Pd": {"Vzz_1e21_V_per_m2": -2.89, "asymmetry": 0.65, "isotope": "105Pd", "quadrupole_coupling_size_MHz": 46.1, "highest_NQR_line_MHz": 12.9}, "Cu": {"Vzz_1e21_V_per_m2": 1.31, "asymmetry": 0.51, "Vzz_axis": "along b", "isotope": "63Cu", "quadrupole_coupling_size_MHz": 6.99, "highest_NQR_line_MHz": 3.65}, "Ge": {"Vzz_1e21_V_per_m2": 7.33, "asymmetry": 0.69, "isotope": "73Ge", "quadrupole_coupling_size_MHz": 34.7, "highest_NQR_line_MHz": 5.56}}}, "structure": {"cell": {"a": 8.718, "b": 3.107, "c": 6.574, "beta": 104.17}, "sites": [["Pd", "4i", 0.1691, 0, 0.1378], ["Cu", "4i", 0.3657, 0, 0.5409], ["Ge", "4i", 0.0893, 0, 0.7451]], "relaxed_in": "r²SCAN", "starting_structure": "a calculated one from the Alexandria database"}, "ground_state": {"method": "r²SCAN", "program": "our DFT code", "energy_above_hull_meV_per_atom": 76, "magnetic_order": "none"}, "notes_on_the_results": {"notes": ["By Löwdin's projections, Cu's d orbitals hold 9.73 electrons, and dxy + dx²−y² − (dxz + dyz)/2 − dz² is 0.00, with z along the axis of Vzz. These counts move charge from anions to cations, so they compare only between sites with like neighbours, and to about 0.03 electron. A positive imbalance makes Vzz more positive, but uneven p orbitals, which aren't counted, often outweigh it.", "At Pd and Ge, a coarser mesh of k-points may change the gradient by up to a quarter, or by 0.04 × 10²¹ V/m² where it is small."]}, "run_times": {"this_property": ["Our DFT code, r²SCAN single point with electric field gradients, 2 runs (6 atoms): 18 s (2,400 k-points) and 41 s (5,400 k-points) on 16 vCPUs (AMD EPYC).", "Our DFT code, r²SCAN single point (6 atoms, 1,176 k-points): 40 s on 4 vCPUs (AMD EPYC).", "Together these used 18 vCPU-minutes."]}}